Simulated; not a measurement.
{"formula": "CsK2Ho(PO4)2", "space_group": "P-3m1", "property": "band gap", "method": {"name": "HSE06, without phonons or spin–orbit coupling", "program": "our DFT code"}, "notes": ["Real 4f levels can lie within the gap, and absorb light below it.", "The remaining notes are on the crystal's structure and ground state.", "Ho is calculated as trivalent, with its 4f electrons held in the core, so their moment and levels are left out. Its PAW file is pslibrary's, regenerated with an added f projector that was set by agreement with VASP."], "structure": {"cell": {"a": 5.651, "c": 7.955}, "sites": [["Cs", "1a", 0, 0, 0], ["K", "2d", "1/3", "2/3", 0.254], ["Ho", "1b", 0, 0, 0.5], ["P", "2d", "1/3", "2/3", 0.7313], ["O", "2d", "1/3", "2/3", 0.9214], ["O", "6i", 0.1849, 0.8151, 0.6624]], "relaxed_in": "r²SCAN", "starting_structure": "a measured one from the Crystallography Open Database"}, "values": {"band_gap_eV": 6.8, "gap_type": "indirect", "valence_top_at": "A", "conduction_bottom_at": "Γ", "least_direct_gap_eV": 6.95, "least_direct_gap_at": "Γ"}, "ground_state": {"method": "r²SCAN", "program": "our DFT code", "energy_above_hull_meV_per_atom": 0, "band_gap_eV": 5.81, "magnetic_order_without_4f_moments": "none"}, "notes_on_the_results": {"on_the_method": {"known_error": "In our tests on 19 crystals other than halides to which it gave over 6 eV, HSE06 missed the measured gap, mostly an edge of absorption, by 0.65 eV on average, and was usually too narrow."}}, "run_times": {"this_property": ["Our DFT code, HSE06 single point with band energies (14 atoms, 36 k-points, bands at 3 k-points): 40 s on 16 vCPUs (AMD EPYC)."]}}